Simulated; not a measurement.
{"formula": "Ba8In2Sn", "space_group": "C2/m", "property": "electric field gradients and quadrupole couplings", "method": {"name": "r²SCAN", "program": "dft", "known_error": "In our tests on 74 crystals, none a known magnet or with a U, 83 quadrupole couplings lay typically 10% from the measured ones, but small ones can be far off, and in four salts with nearly degenerate d orbitals Fe's Mössbauer splittings were mostly 1.6 to 3 times too large."}, "notes": ["The gradients are for atoms at rest. Vzz is the tensor's principal value of largest size. A coupling is the size of eQVzz/h, for the isotope's tabulated quadrupole moment Q (Stone, IAEA, INDC(NDS)-0833, 2021). A site's number counts its element's sites in the structure's order.", "Spin–orbit coupling is left out, which can move the gradients at and beside In and Sn. In our tests it moved some heavy elements' by next to nothing, and Bi's in Bi₂Se₃ by over half.", "The gradients are those of the magnetic state, whose order, uneven filling of the orbitals or slight distortion can give a site a gradient or an asymmetry that the structure's symmetry forbids. Where it makes a site's atoms differ, the largest is given. An NQR line leaves out the hyperfine field of that order, which would split it."], "caution": "Some of these results are doubtful; see the notes after them.", "values": {"sites": {"Ba1": {"Vzz_1e21_V_per_m2": 7.84, "asymmetry": 0.86, "isotope": "137Ba", "quadrupole_coupling_size_MHz": 44.7, "highest_NQR_line_MHz": 25.0}, "Ba2": {"Vzz_1e21_V_per_m2": -4.35, "asymmetry": 0.3, "isotope": "137Ba", "quadrupole_coupling_size_MHz": 24.8, "highest_NQR_line_MHz": 12.6}, "Ba3": {"Vzz_1e21_V_per_m2": 2.31, "asymmetry": 0.57, "isotope": "137Ba", "quadrupole_coupling_size_MHz": 13.2, "highest_NQR_line_MHz": 6.95}, "Ba4": {"Vzz_1e21_V_per_m2": 6.81, "asymmetry": 0.83, "isotope": "137Ba", "quadrupole_coupling_size_MHz": 38.9, "highest_NQR_line_MHz": 21.6}, "In": {"Vzz_1e21_V_per_m2": -8.04, "asymmetry": 0.6, "Vzz_axis": "along b", "isotope": "115In", "quadrupole_coupling_size_MHz": 150, "highest_NQR_line_MHz": 24.3}, "Sn": {"Vzz_1e21_V_per_m2": -8.01, "asymmetry": 0.67}}}, "structure": {"cell": {"a": 21.286, "b": 6.047, "c": 8.53, "beta": 109.86}, "sites": [["Ba", "4i", 0.099, 0, 0.4369], ["Ba", "4i", 0.165, 0, 0.9513], ["Ba", "4i", 0.2975, 0, 0.7005], ["Ba", "4i", 0.4735, 0, 0.2137], ["In", "4i", 0.3178, 0, 0.3062], ["Sn", "2a", 0, 0, 0]], "relaxed_in": "r²SCAN", "starting_structure": "a calculated one from the Alexandria database"}, "ground_state": {"method": "r²SCAN", "program": "dft", "energy_above_hull_meV_per_atom": 23, "magnetic_order": "ferromagnetic", "kind_of_order_is_decided_in_this_method": false}, "notes_on_the_results": {"notes": ["By Löwdin's projections, In's p orbital along the axis of Vzz holds 0.90 electrons, and the two across it 0.82 each on average. These counts move charge from anions to cations, so they compare only between sites with like neighbours, and to about 0.03 electron. In our tests an imbalance of under 0.2 electron followed the gradient poorly.", "At Ba1, Ba2, Ba3, Ba4 and Sn, a coarser mesh of k-points may change the gradient by up to a quarter, or by 0.04 × 10²¹ V/m² where it is small.", "Where the asymmetry is near 1, Vzz's sign and axis say little.", "The remaining notes are on the crystal's structure and ground state.", "DFT often gives a metal weak moments that the real one lacks, so this one's may not be real."]}, "run_times": {"this_property": ["r²SCAN single point with electric field gradients, 2 runs (11 atoms, spin-polarised): 65 s (200 k-points) and 2.4 min (384 k-points) on 16 vCPUs (AMD EPYC).", "r²SCAN single point (11 atoms, 200 k-points, spin-polarised): 91 s on 16 vCPUs (AMD EPYC).", "Together these used 79 vCPU-minutes."]}}